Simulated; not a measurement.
{"formula": "MgGaAl3", "space_group": "P2_1/m", "property": "orbital make-up of the electronic states", "method": {"name": "r²SCAN, with Löwdin's projections of the states", "program": "our DFT code", "known_error": "In our tests on 61 crystals, our DFT code and VASP agreed within 0.05 eV on a centre and 1 point on a share nine times in ten, but another choice of orbitals often changes a share by 10 to 60% of itself, and typically moves a centre by 0.1 eV, or by 0.3 for an early metal's d and 0.7 for a metal's p."}, "notes": ["Our DFT code projects the states on free atoms' orbitals, made orthogonal by Löwdin's method, and our own script averages over energy, so counts and shares are approximate.", "A shell's centre is the mean energy of the middle 80% of its filled states, over all its element's atoms, and its marks are the means around their 10% and 90% points. Its count includes its share of the bonds, so a formally empty shell has one too.", "Energies are from the Fermi level, and states are counted down to −17 eV. A shell may have gaps between its marks, so its centre is a mean and needn't be a level. Weight in a distant band can pull a mark far out, and the centre too.", "Densities of states are of both spins, and are converged to about 5%, except beside narrow peaks and in dips. Those at the Fermi level are averaged over about 0.1 eV, so beside a steep edge they take in its tail.", "The rest of the states lies in shells that aren't named, such as most elements' outer s, or in no orbital, as between the atoms. Most metals' empty p shells aren't projected on, so their neighbours' counts and shares take in part of that weight."], "values": {"filled_shells": {"Ga 4s": {"electrons_per_atom": 1.2, "centre_eV": -6.34, "lower_mark_eV": -9.8, "upper_mark_eV": -1.6}, "Ga 4p": {"electrons_per_atom": 2.5, "centre_eV": -3.45, "lower_mark_eV": -7.6, "upper_mark_eV": -0.7}, "Al 3p": {"electrons_per_atom": 2.2, "centre_eV": -4.03, "lower_mark_eV": -8.4, "upper_mark_eV": -0.9}}, "states_at_the_fermi_level_per_eV_per_atom": 0.35, "mean_states_per_eV_per_atom_in_ranges_from_the_fermi_level": {"−1.5 to 0 eV": 0.34, "−0.3 to 0 eV": 0.34, "0 to 0.3 eV": 0.36, "0 to 1.5 eV": 0.4}, "shares_at_the_fermi_level_percent": {"Al 3p": 46, "Ga 4p": 19, "Ga 4s": 4, "the rest": 31}, "states_at_the_fermi_level_per_eV_per_atom_of_its_element": {"Ga 4s": 0.075, "Ga 4p": 0.33, "Al 3p": 0.27}}, "structure": {"cell": {"a": 5.46, "b": 5.466, "c": 6.149, "beta": 98.96}, "sites": [["Mg", "2e", 0.1417, 0.25, 0.1849], ["Ga", "2e", 0.9184, 0.25, 0.7115], ["Al", "2e", 0.5974, 0.25, 0.9801], ["Al", "4f", 0.3152, 0.0008, 0.6346]], "relaxed_in": "r²SCAN", "starting_structure": "a calculated one from the Alexandria database"}, "ground_state": {"method": "r²SCAN", "program": "our DFT code", "energy_above_hull_meV_per_atom": 112, "magnetic_order": "none"}, "notes_on_the_results": {"notes": ["Within 1.5 eV of the Fermi level the density of states, per eV and atom and averaged over about 0.1 eV, is highest (0.43) at +0.75 eV. Within 1.5 eV of the Fermi level it is lowest (0.32) at −0.50 eV.", "The remaining notes are on the crystal's structure and ground state.", "The crystal's relaxation began in space group P2_1/c with 20 atoms in the primitive cell, and ended within 0.03 Å of the higher symmetry of space group P2_1/m."]}, "run_times": {"this_property": ["Our DFT code, r²SCAN single point with density of states (10 atoms, 294 k-points, 1,584-point k-mesh for the density of states): 19 s on 16 vCPUs (AMD EPYC)."]}}